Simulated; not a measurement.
{"formula": "Sc2FeGe2", "space_group": "C2/m", "property": "electric field gradients and quadrupole couplings", "method": {"name": "r²SCAN", "program": "dft", "known_error": "In our tests on 74 crystals, none a known magnet or with a U, 83 quadrupole couplings lay typically 10% from the measured ones, but small ones can be far off, and in four salts with nearly degenerate d orbitals Fe's Mössbauer splittings were mostly 1.6 to 3 times too large."}, "notes": ["The gradients are for atoms at rest. Vzz is the tensor's principal value of largest size. A coupling is the size of eQVzz/h, for the isotope's tabulated quadrupole moment Q (Stone, IAEA, INDC(NDS)-0833, 2021). A site's number counts its element's sites in the structure's order.", "The gradients are those of the magnetic state, whose order, uneven filling of the orbitals or slight distortion can give a site a gradient or an asymmetry that the structure's symmetry forbids. Where it makes a site's atoms differ, the largest is given. An NQR line leaves out the hyperfine field of that order, which would split it.", "The remaining notes are on the crystal's structure and ground state.", "r²SCAN puts the magnetic metals Cr, Fe and Co too low in energy beside many of their compounds, so one that has been made can seem unstable, most of all where that element is among its competing phases.", "r²SCAN can give a metal moments that are too large, or that the real one lacks, and can choose the wrong order."], "caution": "Some of these results are doubtful; see the notes after them.", "structure": {"cell": {"a": 10.109, "b": 4.048, "c": 9.659, "beta": 117.89}, "sites": [["Sc", "4i", 0.0045, 0, 0.3296], ["Sc", "4i", 0.1838, 0, 0.1058], ["Fe", "4i", 0.2784, 0, 0.6371], ["Ge", "4i", 0.3538, 0, 0.4291], ["Ge", "4i", 0.4802, 0, 0.1217]], "relaxed_in": "r²SCAN", "starting_structure": "a calculated one, made by putting other elements into a structure from the Materials Project or the Crystallography Open Database and relaxing it with the learned potential PET-OMat"}, "values": {"sites": {"Sc1": {"Vzz_1e21_V_per_m2": -1.15, "asymmetry": 0.4, "Vzz_axis": "at 67° to its shortest bond (to Ge)", "isotope": "45Sc", "quadrupole_coupling_size_MHz": 6.14, "highest_NQR_line_MHz": 1.29}, "Sc2": {"Vzz_1e21_V_per_m2": -1.72, "asymmetry": 0.25, "Vzz_axis": "towards a neighbouring Ge", "isotope": "45Sc", "quadrupole_coupling_size_MHz": 9.14, "highest_NQR_line_MHz": 1.95}, "Fe": {"Vzz_1e21_V_per_m2": 3.09, "asymmetry": 0.67}, "Ge1": {"Vzz_1e21_V_per_m2": 8.6, "asymmetry": 0.79, "isotope": "73Ge", "quadrupole_coupling_size_MHz": 40.8, "highest_NQR_line_MHz": 6.44}, "Ge2": {"Vzz_1e21_V_per_m2": 9.38, "asymmetry": 0.04, "isotope": "73Ge", "quadrupole_coupling_size_MHz": 44.5, "highest_NQR_line_MHz": 7.41}}}, "ground_state": {"method": "r²SCAN", "program": "dft", "energy_above_hull_meV_per_atom": 38, "magnetic_order": "antiferromagnetic"}, "notes_on_the_results": {"notes": ["At Fe, Ge1 and Ge2, a coarser mesh of k-points may change the gradient by up to a quarter, or by 0.04 × 10²¹ V/m² where it is small.", "The remaining notes are on the crystal's structure and ground state.", "In its magnetic order, a distortion strains the crystal by up to 0.2% and shifts atoms by up to 0.04 Å, which is averaged out in the structure that is given."]}, "run_times": {"this_property": ["r²SCAN single point with electric field gradients, 2 runs (20 atoms, spin-polarised): 87 s (270 k-points) and 3.6 min (576 k-points) on 16 vCPUs (AMD EPYC)."]}}